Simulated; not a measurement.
{"formula": "SrCaAl2", "space_group": "Cmcm", "property": "relaxed structure and formation energy", "method": {"name": "r²SCAN", "program": "dft", "known_error": "On alloys and other crystals with few anions or none in our tests, it missed measured formation enthalpies by 0.05 eV per atom and volumes by 1.5% on average. Its competing phases and elements may have used any of our builds. Put on one zero, their energies agreed within 0.13 meV per atom in nine of ten, but about one magnetic run in fifty ended in another state."}, "notes": ["A learned potential took the relaxation's first steps, and DFT finished it. No distortion of lower symmetry was looked for, except any that an order of spins or orbitals brings, so the crystal may be unstable against one.", "The hull is built from a list of measured and predicted phases of these elements, in the same method. Most of those were relaxed by a learned potential and then loosely by DFT, which in a few left the potential's cell as it was.", "The states at the Fermi level are averaged over about 0.1 eV.", "The formation energy is relative to fcc Sr (ferromagnetic in r²SCAN, unlike the real metal; the moments lower that metal by about 8 meV per Sr atom), fcc Ca and fcc Al."], "values": {"formation_energy_eV_per_atom": -0.216, "energy_above_hull_meV_per_atom": 60, "cohesive_energy_eV_per_atom": 2.98, "band_gap_eV": 0.0, "states_at_fermi_level_per_eV_per_atom": 0.41, "unenhanced_sommerfeld_coefficient_mJ_per_K2_per_mol_of_atoms": 0.96, "density_g_per_cm3": 2.17, "volume_Å3_per_atom": 34.81, "magnetic_order": "none", "dimensions_of_bonding": 3, "is_polar": false, "nearest_neighbours_Å": {"Al–Al": 2.56, "Ca–Al": 3.26, "Sr–Al": 3.47}, "neighbours": {"Sr": "6 Al (2 at 3.47 and 4 at 3.48 Å), 7 Ca (2 at 4.37, 1 at 4.38 and 4 at 4.45 Å) and 2 Sr at 4.47 Å", "Ca": "6 Al (2 at 3.26 and 4 at 3.28 Å), 7 Sr (2 at 4.37, 1 at 4.38 and 4 at 4.45 Å) and 2 Ca at 4.47 Å", "Al": "3 Al (1 at 2.56 and 2 at 2.57 Å), 3 Ca (1 at 3.26 and 2 at 3.28 Å) and 3 Sr (1 at 3.47 and 2 at 3.48 Å)"}, "lowest_mixture_of_other_formulas": [{"formula": "Sr2Ca2Al5", "space_group": "P6_3/mmc", "share_of_atoms": 0.86, "formation_energy_eV_per_atom": -0.304, "structure_is_from": "our own calculations"}, {"formula": "Ca8Al3", "space_group": "P-1", "share_of_atoms": 0.081, "formation_energy_eV_per_atom": -0.185, "structure_is_from": "the Materials Project"}, {"formula": "Sr", "share_of_atoms": 0.059}], "energy_above_that_mixture_meV_per_atom": 60}, "structure": {"cell": {"a": 4.467, "b": 16.261, "c": 7.668}, "sites": [["Sr", "4c", 0, 0.1058, 0.25], ["Ca", "4c", 0, 0.3748, 0.25], ["Al", "8f", 0, 0.2505, 0.5831]], "relaxed_in": "r²SCAN", "before_relaxation": {"source": "a calculated one from the Alexandria database", "space_group": "Cmcm", "cell": {"a": 4.472, "b": 16.153, "c": 7.646}, "sites": [["Sr", "4c", 0, 0.1043, 0.25], ["Ca", "4c", 0, 0.3767, 0.25], ["Al", "8f", 0, 0.2503, 0.5827]]}}, "notes_on_the_results": {"notes": ["Another structure of this formula, one built by analogy in space group Fm-3m, lies 75 meV per atom above the crystal.", "No moments survive from a start with parallel spins."]}, "run_times": {"relaxation_and_ground_state": ["The learned potential PET-MAD, first guess at the structure, which DFT may not use (8 atoms): 11 s on 4 vCPUs (Intel Xeon).", "r²SCAN single point, 3 runs (8 atoms): from 9 s (144 k-points, light settings) to 32 s (45 k-points, spin-polarised) on 4 vCPUs (Intel Xeon), summing to 60 s.", "r²SCAN relaxation, 2 runs (8 atoms): 10 s (160 k-points, 6 steps) and 16 s (360 k-points, 4 steps) on 16 vCPUs (Intel Xeon).", "r²SCAN single point with band energies (8 atoms, 162 k-points, bands at 166 k-points): 5 s on 16 vCPUs (AMD EPYC).", "Together these used 13 vCPU-minutes."]}}